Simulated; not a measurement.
{"formula": "CuNi5Se8", "space_group": "F-43m", "property": "plasma frequency and Fermi velocity", "method": {"name": "r²SCAN", "program": "The DFT code and BoltzTraP2 26.3.1", "known_error": "In our tests on 28 metals, its plasma frequencies missed the measured ones by 13% in the median and were mostly too high, most of all in the magnets Fe and FeSn, at 1.7 and 2.6 times the measured."}, "notes": ["BoltzTraP2 interpolated the bands from 45 irreducible k-points. The sums over the Fermi surface are at 300 K, without spin–orbit coupling. The plasma frequency is Drude's, unscreened. All electrons are taken to have one mean free path λ, which isn't calculated. Correlations that make electrons heavier are left out.", "These are the figures of the magnetic order that is given, and can change much with that order.", "The remaining notes are on the crystal's structure and ground state.", "Without a U, r²SCAN can turn an insulating sulfide or selenide with moments into a metal, as r²SCAN did GaV₄S₈ in our tests, though most such metals had no gap in HSE06 either.", "r²SCAN can give a metal moments that are too large, or that the real one lacks, and can choose the wrong order."], "values": {"plasma_frequency_eV": 2.81, "rms_fermi_velocity_1e5_m_per_s": 3.25, "resistivity_times_mean_free_path_1e-16_ohm_m2": 22.5, "spin_polarisation_of_current_percent": 59}, "structure": {"cell": {"a": 10.019}, "sites": [["Cu", "4a", 0, 0, 0], ["Ni", "4c", 0.25, 0.25, 0.25], ["Ni", "16e", 0.625, 0.625, 0.625], ["Se", "16e", 0.3836, 0.3836, 0.3836], ["Se", "16e", 0.8646, 0.8646, 0.8646]], "relaxed_in": "r²SCAN", "starting_structure": "a calculated one from the Open Quantum Materials Database"}, "ground_state": {"method": "r²SCAN", "program": "dft", "energy_above_hull_meV_per_atom": 4, "magnetic_order": "ferrimagnetic"}, "notes_on_the_results": {"notes": ["The mean plasma frequency is 2.51 eV for the majority spin and 1.28 eV for the minority spin, which add in squares. In these sums the two spins have 0.43 and 0.08 states per eV and atom, with root-mean-square velocities of 3.15 and 3.70 × 10⁵ m/s. With one relaxation time, the current's spin polarisation is 59%, in favour of the majority spin."]}, "run_times": {"this_property": ["r²SCAN single point with band energies, 3 runs (14 atoms, 7×7×7 k-mesh, spin-polarised): from 19 s (bands at 20 k-points) to 1.9 min (bands at 320 k-points) on 16 vCPUs (AMD EPYC), summing to 2.6 min.", "BoltzTraP2, band interpolation and Boltzmann transport, 2 runs (14 atoms, 16 bands): 5 s (20 irreducible k-points) and 6 s (45 irreducible k-points) on 4 vCPUs (AMD EPYC).", "Together these used 42 vCPU-minutes."]}}